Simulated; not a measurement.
{"formula": "RbAgFeCl5", "space_group": "C2/c", "property": "effective masses", "method": {"name": "r²SCAN+U+rVV10 without spin–orbit coupling or phonons, as the bare bands' conductivity masses, averaged over each edge's carriers at 300 K", "program": "The DFT code and BoltzTraP2 26.3.1"}, "notes": ["A carrier's mass is the harmonic mean over directions.", "The distance to the next band is the least at one k-point, among the states within 0.1 eV of the edge.", "The masses are averaged over magnetic domains.", "The moments are held in their order, which a real crystal may have lost at 300 K. Another order, even of nearly the same energy, can halve or double a heavy mass.", "Values are capped at 50 mₑ. A heavier mass is only rough, and the interpolation's noise can make it far too light.", "These masses can depend strongly on the U, and with the same U two codes differed by a quarter in one of our tests. Real carriers in such a crystal may hop as small polarons, which are left out.", "The remaining notes are on the crystal's structure and ground state.", "In our tests on five chlorides and bromides, the gap in r²SCAN with a U was up to 1.5 eV too narrow.", "r²SCAN+U+rVV10 can choose the wrong magnetic order, or give one to a crystal that really has none."], "caution": "Some of these results are doubtful; see the notes after them.", "values": {"electron_mass_mₑ": 34, "electron_masses_by_direction_mₑ": {"along b": 24, "at 10° from the normal to the ab plane": 28, "at 10° from a": "over 50"}, "electron_density_of_states_mass_mₑ": 16, "effective_density_of_conduction_states_at_300_K_per_cm3": 1.6e+21, "distance_to_the_next_conduction_band_of_its_spin_eV": 0.0, "hole_mass_mₑ": 3.1, "hole_masses_by_direction_mₑ": {"along c": 1.1, "along b": 14, "normal to the bc plane": 26}, "hole_density_of_states_mass_mₑ": 5.5, "effective_density_of_valence_states_at_300_K_per_cm3": 3.2e+20, "distance_to_the_next_valence_band_of_its_spin_eV": 0.03}, "structure": {"cell": {"a": 9.058, "b": 12.377, "c": 8.706, "beta": 111.36}, "sites": [["Rb", "4e", 0, 0.3448, 0.25], ["Ag", "4a", 0, 0, 0], ["Fe", "4e", 0, 0.6771, 0.25], ["Cl", "4e", 0, 0.085, 0.25], ["Cl", "8f", 0.1249, 0.2197, 0.6296], ["Cl", "8f", 0.1655, 0.4257, 0.9467]], "relaxed_in": "r²SCAN+U+rVV10 (U = 2.5 eV on Fe)", "starting_structure": "a calculated one from the Alexandria database"}, "ground_state": {"method": "r²SCAN+U+rVV10", "program": "dft", "energy_above_hull_meV_per_atom": 36, "magnetic_order": "antiferromagnetic"}, "notes_on_the_results": {"notes": ["Electrons: 24.0 mₑ along b, 28.3 at 10° from the normal to the ab plane and 94 at 10° from a, with a harmonic mean of 34.2. Their density-of-states mass, with all bands and valleys, is 16.2 mₑ. At the edge's own wavevector, the next band of its spin lies 0.02 eV higher. Among the states within 0.1 eV of the edge, that vertical distance falls to zero.", "The gap of these bands, 0.99 eV, is well under HSE06's, 1.88, but HSE06 can overstate the gaps of such compounds, so either may be the nearer.", "The magnetic cell is twice as large as the crystal's primitive cell. That folds the bands, so the next band can be the same one, brought from another wavevector."], "on_the_method": {"known_error": "We have no test on magnets or on bands as narrow as its electrons' and holes', whose masses depend strongly on the functional and the U, and whose real carriers often hop as small polarons."}}, "run_times": {"this_property": ["r²SCAN+U+rVV10 single point with band energies, 11 runs (32 atoms, 48 k-points, spin-polarised): from 25 s (bands at 1 k-point) to 16 min (bands at 142 k-points) on 16 vCPUs, summing to 55 min.", "BoltzTraP2, band interpolation and Boltzmann transport (32 atoms, 28 bands, 647 irreducible k-points): 36 s on 4 vCPUs (AMD EPYC).", "Together these used 15 vCPU-hours."]}}